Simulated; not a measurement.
{"material": "amorphous Si₇₀B₂₃Ca₇ oxynitride with 19% N", "nominal_atomic_percent": {"B": 8.65, "Ca": 2.63, "N": 11.85, "O": 50.52, "Si": 26.34}, "how_its_cells_were_made": "The learned potential PET-MAD-S 1.6 cooled 6 melts of about 101 atoms (starting temperature 4000 to 4500 K) at 110 to 120 K/ps, with its pressure corrected to DFT's, to 45% of their starting temperature, and then to 300 K in a few ps. VASP, in r²SCAN+rVV10 without spin, then relaxed each glass's atoms and volume at 0 K. Springs kept the hot anions from pairing. So fast a quench leaves more disorder than a real glass has, and the composition may really crystallise or unmix.", "caution": "Some of these results are doubtful; see the notes after them.", "cell": "Number 1 of 6. One cell's values scatter about the glass's.", "atoms_in_the_cell": {"B": 8, "Ca": 3, "N": 12, "O": 51, "Si": 27}, "structure": {"method": "A learned potential's quench, last relaxed in r²SCAN+rVV10 by our DFT code.", "cubic_cell_side_angstrom": 10.874, "positions_angstrom": {"B": [[4.53, 2.79, 7.62], [0.45, 7.02, 0.47], [3.43, 0.38, 7.97], [4.87, 6.14, 7.97], [9.56, 6.04, 9.78], [7.12, 6.46, 9.48], [1.86, 7.55, 4.83], [7.18, 5.5, 0.85]], "Ca": [[2.27, 8.63, 9.2], [2.3, 1.57, 10.63], [5.24, 8.21, 5.16]], "N": [[4.98, 6.03, 6.47], [1.28, 10.48, 4.01], [6.79, 6.62, 0.02], [0.6, 7.21, 7.92], [5.51, 8.93, 1.12], [9.98, 6.88, 10.85], [6.2, 6.5, 8.39], [4.4, 1.29, 7.44], [3.57, 9.41, 2.54], [7.65, 4.72, 6.54], [10.76, 1.57, 3.8], [2.86, 8.36, 4.99]], "O": [[10.38, 0.43, 6.36], [3.89, 10.76, 4.85], [9.28, 2.26, 10.71], [7.33, 7.42, 6.02], [10.38, 5.08, 9.28], [8.4, 0.15, 4.59], [2.92, 5.1, 4.73], [8.24, 8.41, 1.4], [1.82, 5.59, 2.26], [6.14, 10.53, 5.86], [6.25, 1.51, 3.92], [8.19, 8.59, 3.92], [9.91, 10.2, 2.5], [7.25, 9.11, 9.94], [8.39, 6.25, 9.07], [4.14, 4.84, 1.81], [2.73, 4.41, 10.68], [0.35, 8.12, 1.39], [3.81, 5.92, 8.78], [4.97, 7.01, 3.16], [10.84, 1.47, 8.73], [1.68, 1.19, 6.29], [0.7, 9.74, 7.82], [9.97, 8.36, 5.87], [1.68, 4.66, 8.08], [4.15, 3.43, 6.35], [3.46, 10.43, 10.77], [7.33, 10.66, 2.3], [2.24, 0.53, 8.6], [5.03, 0.82, 1.63], [8.42, 0.42, 9.01], [10.42, 4.98, 6.62], [0.98, 6.68, 4.49], [3.66, 3.14, 8.75], [8.57, 2.92, 8.29], [1.59, 6.53, 10.85], [3.69, 7.06, 0.87], [7.34, 1.97, 6.25], [9.6, 3.4, 2.14], [9.12, 8.86, 8.15], [3.79, 9.95, 7.4], [9.14, 3.52, 4.75], [6.76, 5.36, 2.15], [7.22, 2.32, 1.56], [9.07, 6.16, 4.68], [0.59, 4.11, 3.93], [1.08, 0.76, 1.36], [5.88, 3.25, 8.01], [9.77, 9.64, 10.56], [5.38, 4.64, 4.23], [7.98, 4.5, 0.33]], "Si": [[4.37, 7.99, 1.97], [6.45, 1.15, 2.35], [6.89, 8.3, 0.43], [0.39, 0.32, 2.69], [6.73, 6.1, 6.81], [1.62, 5.29, 3.81], [8.64, 9.75, 9.39], [9.73, 8.41, 0.74], [4.32, 4.73, 5.48], [7.31, 3.19, 7.31], [2.81, 9.8, 4.04], [10.22, 3.13, 3.61], [2.82, 5.65, 0.95], [4.6, 0.08, 6.29], [10.54, 8.49, 7.42], [7.09, 0.86, 5.17], [8.73, 7.67, 5.12], [0.56, 0.75, 5.15], [8.49, 10.07, 3.27], [9.3, 1.78, 9.16], [5.28, 5.37, 2.79], [4.37, 10.27, 1.19], [0.33, 5.55, 7.94], [0.75, 0.54, 7.57], [9.13, 4.85, 5.67], [8.52, 3.11, 0.97], [2.94, 4.54, 9.06]]}}, "density": {"method": "The volume that VASP's r²SCAN+rVV10 gave after the learned potential's quench.", "known_error": "It was 4% from the measured density (root mean square) in 45 oxide glasses and dense films.", "g_per_cm3": 2.52}, "thermal_conductivity": {"method": "Calculated by the harmonic theory of Allen and Feldman, in r²SCAN+rVV10 without spin, by our plane-wave PAW DFT code. That relaxed the cell's atoms again at its volume, to 0.003 eV/Å, and found its force constants by perturbation theory, at 500 eV and Γ. They were interpolated to 4×4×4 wavevectors, with the long-ranged forces of the Born charges. A mode's diffusivity sums its couplings to the others by the heat flux, and we gave that sum's delta function a Gaussian's standard deviation of 1.6 meV, which is four spacings of the lower half of the modes. The modes have Bose–Einstein statistics, and the structure is frozen at every temperature. Anharmonicity, the long free paths of sound waves, any electrons' heat and a film's interfaces are left out.", "known_error": "It usually reads low, and it failed its check on films. For about 55 bulk oxide glasses at room temperature, it gave a median 0.8 of the measured value, and 0.65 to 1.1 for eight in ten. About a quarter of those were measured as diffusivities, which we multiplied by our own heat capacities. For 19 oxide and nitride films the median was 0.8 too, but that range was 0.5 to 1.6, and it predicted the changes between one laboratory's films no better than assuming none. In–Zn and In–Ga–Zn oxides read 0.45 to 0.75, and no oxide of Hf or Zr could be checked. Other temperatures are nearly unchecked, and the cold values can be much lower still, as Si₃N₄'s was at 100 K.", "at_300_k_w_per_m_k": 0.926, "along_x_y_and_z_at_300_k_w_per_m_k": [1.01, 0.856, 0.912], "by_temperature_w_per_m_k": {"100 K": 0.432, "150 K": 0.616, "200 K": 0.75, "250 K": 0.85, "300 K": 0.926, "400 K": 1.03, "500 K": 1.1, "600 K": 1.14}}, "dielectric_response": {"method": "Perturbation theory in r²SCAN+rVV10 by our DFT code, on a shifted 2×2×2 mesh, with the ions' part from the harmonic modes at Γ. One soft mode can dominate that part in a cell.", "known_error": "These weren't themselves checked against measurements. In 356 oxide cells both constants were a median 2% above those of a method in VASP, whose static constant erred by about 25% against measured oxides. That one was 1.6 to 1.8 times too high for five of nine films with much La or Zr, and only 0.4 to 0.6 of the four highest measured constants, those of Nb₂O₅, SrTa₂O₆, LaLuO₃ and a bismuth borate.", "electronic_dielectric_constant": 2.6, "static_dielectric_constant": 6.68, "mean_born_charges_e": {"B": 2.1, "Ca": 2.45, "N": -2.0, "O": -1.71, "Si": 3.21}}, "notes_on_the_results": {"caution": ["In this cell, as last relaxed in r²SCAN+rVV10 by our DFT code, boron has only two neighbours within 2 Å at 1 of 8 sites. The learned potential's fast quench often leaves such atoms, which a real glass needn't have. In r²SCAN+rVV10, cells with them typically have a harmonic mode at 1,800 to 2,100 cm⁻¹, which cells without them lack."]}, "run_times": ["r²SCAN+rVV10 relaxation, perturbation theory with a field and Allen–Feldman sums in our DFT code (101 atoms): 415 s on 16 vCPUs (AMD EPYC)."]}